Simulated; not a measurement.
{"formula": "C18H10Br2N2O2S", "space_group": "C2/c", "property": "spin–orbit splittings at the band edges", "method": {"name": "r²SCAN with spin–orbit coupling", "program": "dft", "known_error": "In our tests on 11 semiconductors with no atom heavier than tellurium, r²SCAN's split-off energies were typically 5% under the measured ones (in Carrier and Wei, arXiv:cond-mat/0403409), while its gaps are usually too narrow, and its spin splittings have had only one test against measurement (Sakano et al., arXiv:1205.3005)."}, "notes": ["The bands, and so the gap, were made self-consistent with spin–orbit coupling, with no atom moved.", "The crystal has an inversion, which with time reversal keeps every level twofold, so no band's spins are split.", "Coordinates of k are in the reciprocal axes of the conventional cell.", "The remaining notes are on the crystal's structure and ground state.", "In a crystal of molecules, the gap in r²SCAN+rVV10 was typically 35 to 45% narrower than by G₀W₀ in our tests."], "values": {"r²SCAN_gap_without_the_coupling_eV": 2.5, "r²SCAN_gap_with_the_coupling_eV": 2.5, "valence_top_at": "zone-boundary point k = (0.5, 0.5, −0.5)", "conduction_bottom_at": "zone-boundary point k = (1, 0, 0)", "valence_spin_splitting_meV": 0, "valence_spin_splitting_coefficient_α_eV_Å": 0, "conduction_spin_splitting_meV": 0, "conduction_spin_splitting_coefficient_α_eV_Å": 0}, "structure": {"cell": {"a": 22.028, "b": 4.904, "c": 17.46, "beta": 123.81}, "sites": [["C", "8f", 0.0146, 0.1995, 0.4411], ["C", "8f", 0.0255, 0.0719, 0.6933], ["C", "8f", 0.0287, -0.0016, 0.3953], ["C", "8f", 0.0956, 0.0531, 0.2372], ["C", "8f", 0.1021, 0.2615, 0.1846], ["C", "8f", 0.1575, 0.0107, 0.8255], ["C", "8f", 0.168, 0.4087, 0.2245], ["C", "8f", 0.221, 0.133, 0.3595], ["C", "8f", 0.2269, 0.3493, 0.3111], ["H", "8f", 0.0566, 0.2587, 0.5112], ["H", "8f", 0.082, 0.0964, 0.93], ["H", "8f", 0.1555, 0.1751, 0.8651], ["H", "8f", 0.1702, 0.4296, 0.6839], ["H", "8f", 0.2229, 0.0346, 0.6582], ["O", "8f", 0.0632, 0.4514, 0.8202], ["N", "8f", 0.0476, 0.3307, 0.0974], ["S", "4e", 0, 0.6983, 0.25], ["Br", "8f", 0.1943, 0.4619, 0.5245]], "relaxed_in": "r²SCAN+rVV10", "starting_structure": "a measured one from the Crystallography Open Database"}, "ground_state": {"method": "r²SCAN+rVV10", "program": "dft", "energy_above_hull_meV_per_atom": 338, "magnetic_order": "none"}, "notes_on_the_results": {"notes": ["Without the coupling, neither edge is a threefold level that lies clear of the other bands, so no split-off energy is given."]}, "run_times": {"this_property": ["r²SCAN single point, 2 runs (70 atoms): 14 s (12 k-points) and 24 s (54 k-points) on 16 vCPUs (Intel Xeon).", "r²SCAN single point with band energies, 3 runs (70 atoms, 12 k-points): from 30 s (bands at 30 k-points) to 58 s (bands at 46 k-points) on 16 vCPUs (Intel Xeon), summing to 2.0 min.", "r²SCAN+SOC single point with band energies (70 atoms, 12 k-points, with a search for the band edges over many further k-points): 48 s on 16 vCPUs (Intel Xeon).", "Together these used 55 vCPU-minutes."]}}